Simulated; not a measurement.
{"property": "core-level binding energies and their shifts (XPS)", "surface": "Si₀.₅Ge₀.₅(100), with OH on each dimer's Si and H on its Ge, on alternate sides of the row", "species": "What this step leaves on the surface.", "step": "First ligand exchange, on Si₀.₅Ge₀.₅(100), with OH on each dimer's Si and H on its Ge, on alternate sides of the row: WF₆ binds at O–H and loses F as HF", "equation": "O–H* + WF₆ → O–WF₅* + HF", "notation": "A star marks what is bound to the surface.", "molecules": ["WF₆, tungsten hexafluoride", "HF, hydrogen fluoride"], "structure_from": "r²SCAN+rVV10 in our DFT code relaxed it, after a search with a learned potential. In that functional the step's energy is -0.60 eV, where a negative one is downhill. That doesn't show that the step occurs, and the product may have lower forms.", "series": ["Core levels after a step on several surfaces: WF₆ binds at X–H and loses F as HF, changing the surface"], "slab": "The slab was cut from the bulk crystal, with 7 atomic layers and an H-capped back. The lowest 2 layers and their H are held. The best arrangements from annealing with the learned potential PET-MAD-S were at most 0.01 eV lower in DFT. Here its cell has 28 Si, 28 Ge, 4 O, 23 H, W and 5 F in all, on 1.22 nm², which makes 0.82 of the added species per nm². The alloy is one random arrangement, with each layer half Ge and every dimer Si–Ge, whereas Ge gathers at a real face.", "definition": "A binding energy is the energy that takes one electron out of that atom's core shell, with the other electrons relaxed and the nuclei held, as in the main line of an X-ray photoelectron spectrum (XPS). It counts from the clean face's vacuum level, with the substrate's own lines held where they are on the clean face, as spectra are aligned in practice. A measured spectrum counts from the sample's Fermi level, and so lies several eV lower, so it's the distances between the lines here, the substrate's included, that compare with one. A shift is this line less the other, so that a positive one is a higher binding energy. Its initial-state part is the change in the depth of the shell's Kohn–Sham level without a hole, and its final-state part is the rest, which is negative where the hole is better screened. Satellites, multiplets and vibrations are left out.", "method": "Plane-wave PAW DFT in VASP 6.6.1, in r²SCAN, HSE06 and PBEsol, all on that one structure, with a cutoff of 450 eV, real-space projectors, Gaussian smearing of 0.05 eV, a shifted 2×2 mesh, and the Coulomb kernel cut off across the vacuum. The PAW files are Si_GW, Ge_d, O, H, W_sv_GW and F. Each energy is the difference of two self-consistent total energies, with and without the hole (ΔSCF). The hole is spherical and has no spin, and the rest of the core is frozen. The runs have no spin. The electron leaves the slab. Our own classical correction turns the thin slab, with a hole in every cell, into a thick solid with one hole. It treats the hole as a charge in a layered dielectric (after Komsa and Pasquarello, Phys. Rev. Lett. 110, 095505, 2013), whose permittivity is the slab's own answer to a field in r²SCAN. With a hole the bands' fillings are held, with few or no empty bands, so VASP's warnings of too few bands and of their order are expected. The energy is minimised until a step gains under 3 meV, or for at most 16 steps (twice, if those still gain over 30), in PBEsol from the ground state's orbitals, and then in each other functional from the last one's. That aims at the state which grows out of the ground state, though where the hole pulls an empty level down, electrons can drift into it. Ge's 3d shell is in the valence, so a hole in its 3p shell stands in for one in 3d. HSE06 took one point of that mesh, plus r²SCAN's change from there to the whole mesh. Charges are Bader's, from critic2, and count the hole's own. They're only a rough guide to a shift, since a hole makes its atom's basin swell, and the border between two atoms of one element moves easily. So a species' gain of Bader electrons overstates what the hole draws from the slab, most of all where its atom is bonded to the surface. A bond here is a distance within about 0.4 Å of the sum of two covalent radii.", "scale": "The calculation gives only differences, so each functional is made to match one measured line of each element, which no shift depends on: W 4f7/2 at 31.4 eV from the Fermi level in tungsten (as given by the X-Ray Data Booklet), with HSE06 made to match r²SCAN on a smaller cell of it; F 1s at 694.31 eV in HF gas (as given by Beach, 1985); O 1s at 539.9 eV in H2O gas (as given by Ozaki et al., 2016); Ge 3d5/2 at 36.85 eV in GeH4 gas (our estimate from the unresolved doublet's 36.9 eV in Perry and Jolly, 1973, on a later calibration); Si 2p3/2 at 107.1 eV in SiH4 gas (our estimate from the 107.3 eV that Ozaki et al., 2016 give for Si 2p, which we take for the doublet's centre).", "known_errors": "Our lab check was on bare and ended faces of Si, Ge, diamond and SiC, small organic molecules on Si and Ge, and bare III–V faces. r²SCAN missed 31 measured shifts between two lines of one element in one sample by 0.12 eV on average, or 25% of their mean size (HSE06 by 0.12 eV and PBEsol by 0.14 eV), and by 0.6 at most, and had the right sign in 24 of the 25 of 0.2 eV or more. It missed 6 distances between lines of unlike elements by 0.17 eV on average, or 0.06% (HSE06 by 0.16 eV and PBEsol by 0.24 eV), and by 0.3 at most. In a change of those from one species or surface to another it missed by 0.23 eV, or 25% of the changes' mean size. That met our own marks. It had no case like this one, with such a species on this sort of substrate, so these values' errors may be larger. A transition metal's own line in a compound is less sure: r²SCAN missed 6 measured shifts of Ti, Cr, Fe and Co between gases by 0.45 eV on average, or 18% (HSE06 by 0.30 eV). The scale of W is set in a metallic crystal, and carries over to other materials less well. On such scales r²SCAN's binding energies of gases were off from measurements by -0.1 to +0.1 eV for Sn, -1.2 to -0.3 eV for Ti, -1.1 to -0.3 eV for Cr, +0.3 to +0.4 eV for Fe and +0.2 to +0.9 eV for Co (at most 0.3%), and no other element was tested. A distance between such a line and another element's has that error too, and shifts between like compounds should be surer. On the molecules by which we chose the PAW files, r²SCAN's shifts differed on average from those of all-electron PySCF, whose whole core relaxes, by 0.07 eV for W (1%; 4 molecules; 0.03 eV in the final-state part alone), 0.03 eV for F (3%; 8 molecules; 0.01 eV in the final-state part alone), 0.03 eV for O (2%; 8 molecules; 0.05 eV in the final-state part alone), 0.04 eV for Ge (1%; 5 molecules; 0.10 eV in the final-state part alone) and 0.18 eV for Si (7%; 6 molecules; 0.11 eV in the final-state part alone). In tests on a few insulators and semiconductors, a line moved by 0.03 eV on average and 0.16 at most with the holes twice as far apart, at the same coverage (21 holes, in PBEsol); by 0.03 eV on average and 0.10 at most with a thicker slab (9 holes, in PBEsol); by 0.01 eV on average and 0.08 at most with a finer k-mesh (15 holes, in PBEsol); by 0.03 eV on average and 0.13 at most with a cutoff of 600 eV and exact projectors (9 holes, in r²SCAN). Between our thin slabs of one compound, the distance of the substrate's own lines from each other varies by up to about 0.4 eV (0.7 in SrTiO₃). No shift of a surface species from a free molecule was checked against measurements, and such a one also has the error of the face's vacuum level. The lines are for this coverage, and include the field of the species in the other cells. In three PBEsol tests outside metals, a quarter of the coverage moved a line by 0.14 to 0.37 eV, or 14 to 27% of the species' change to the vacuum level. A line also depends on its structure: bonds 0.02 Å shorter moved one molecule's Hf 4f by 0.22 eV.", "substrate": {"about": "Its own lines are of a hole on one atom near the clean slab's middle, which is only 6 Å under its outermost atoms, moved by their initial-state shifts to the mean of that element's atoms there.", "binding_energy_eV": {"Si 2p3/2": {"r²SCAN": 103.64, "HSE06": 103.74, "PBEsol": 103.76}, "Ge 3d5/2": {"r²SCAN": 33.32, "HSE06": 33.42, "PBEsol": 33.37}}, "standard_deviation_of_those_atoms'_levels_in_r²SCAN_eV": {"Si": 0.15, "Ge": 0.1}, "electronic_permittivity_in_the_slab's_middle_in_r²SCAN": 13.0, "change_of_the_vacuum_level_from_the_clean_face's_in_r²SCAN_eV": 0.88}, "lines": [{"line": "W 4f7/2", "atom": "W1", "which_is": "W in F5W, bonded to 5 F, and to O of the surface", "atoms_like_it_with_itself": 1, "bond_lengths_ang": {"F": [1.84, 1.84, 1.86, 1.88, 1.89], "surface O": [1.82]}, "height_over_the_clean_face's_outermost_heavy_atom_ang": 1.2, "doubt": "Its energy was slow to settle, probably as electrons drifted into a level that the hole pulls down. So every functional's value may include some or all of that transfer, and a measured line may be split, or lie higher. The functionals differ by over 1 eV, which is far more than usual.", "binding_energy_eV": {"r²SCAN": 40.22, "HSE06": 40.88, "PBEsol": 39.64}, "shifts": [{"from": "free WF6's W bonded to 6 F", "eV": {"r²SCAN": -5.66, "HSE06": -5.57, "PBEsol": -5.54}, "initial-state_part_in_r²SCAN_eV": -1.69, "final-state_part_in_r²SCAN_eV": -3.97}], "in_r²SCAN": {"bader_charge_without_and_with_the_hole_e": [3.31, 3.03], "species'_gain_of_bader_electrons_with_the_hole": 0.91, "correction_for_the_hole's_images_already_included_eV": 2.3}}, {"line": "F 1s", "atom": "F2", "which_is": "F in F5W, bonded to W", "atoms_like_it_with_itself": 5, "bond_lengths_ang": {"W": [1.89]}, "hydrogen_bonds": ["accepted from O, 2.17 Å from the H"], "height_over_the_clean_face's_outermost_heavy_atom_ang": 0.1, "doubt": "Its energy was slow to settle, probably as electrons drifted into a level that the hole pulls down. So every functional's value may include some or all of that transfer, and a measured line may be split, or lie higher. ", "binding_energy_eV": {"r²SCAN": 689.87, "HSE06": 689.97, "PBEsol": 689.79}, "shifts": [{"from": "free WF6's F bonded to W", "eV": {"r²SCAN": -3.53, "HSE06": -3.48, "PBEsol": -3.55}, "initial-state_part_in_r²SCAN_eV": -1.39, "final-state_part_in_r²SCAN_eV": -2.14}], "in_r²SCAN": {"bader_charge_without_and_with_the_hole_e": [-0.66, 0.01], "species'_gain_of_bader_electrons_with_the_hole": 0.34, "range_of_the_like_atoms'_initial-state_shifts_from_this_one_eV": [-0.34, 0.18], "correction_for_the_hole's_images_already_included_eV": 2.56}}, {"line": "O 1s", "atom": "O3", "which_is": "surface O bonded to Si, and to W of the species", "atoms_like_it_with_itself": 1, "bond_lengths_ang": {"Si": [1.69], "species W": [1.82]}, "height_over_the_clean_face's_outermost_heavy_atom_ang": -0.1, "doubt": "Its energy was slow to settle, probably as electrons drifted into a level that the hole pulls down. So every functional's value may include some or all of that transfer, and a measured line may be split, or lie higher. ", "binding_energy_eV": {"r²SCAN": 536.43, "HSE06": 536.59, "PBEsol": 536.45}, "in_r²SCAN": {"bader_charge_without_and_with_the_hole_e": [-1.27, -0.81], "correction_for_the_hole's_images_already_included_eV": 2.5}}], "agreement_of_the_functionals": {"shifts_whose_sign_they_agree_on": 2, "shifts_whose_sign_they_disagree_on": 0, "their_mean_span": "0.09 eV, or 2% of the shifts' mean size"}, "clean_face's_top_atoms'_binding_energies_in_r²SCAN_eV": ["O bonded to H and Si, 0.0 Å deep: 536.54"], "structure": {"about": "In Å, with z along the outward normal. The atoms with lines are numbered, and the rest of the species and the slab's nearest atoms follow.", "cell_ang": [[11.067, 0.0, 0.0], [0.0, 11.067, 0.0], [0.0, 0.0, 23.0]], "atoms": ["W1 0.00 0.00 0.00", "F2 -0.34 -1.54 -1.03", "O3 -0.94 0.97 -1.22", "F 1.08 -1.12 1.03", "F -1.46 -0.40 1.06", "F 1.57 0.36 -0.98", "F 0.37 1.43 1.10", "Si -1.36 1.43 -2.79", "H -0.49 -3.70 -0.95", "H 3.90 0.75 -0.89", "H 2.15 -2.24 -1.23", "O -0.73 -4.60 -1.20", "O 4.82 0.88 -1.15", "H -3.65 -1.68 -1.21", "Ge -2.23 -0.46 -3.98", "Ge 0.54 2.34 -3.91", "Ge -3.09 3.15 -2.71", "Ge 2.51 -2.53 -2.69", "H 1.88 3.84 -1.24", "H -3.45 3.46 -1.25", "Ge 3.43 -0.60 -3.88"]}, "run_times": ["the ground state of a slab in VASP, in PBEsol and then r²SCAN, with its answer to a field (89 atoms): 856 s on 16 vCPUs (Intel Xeon).", "the ground state of a slab in VASP, in PBEsol and then r²SCAN and then HSE06 (89 atoms): 1,805 s on 16 vCPUs (AMD EPYC).", "a core hole of a slab in VASP, in PBEsol and then r²SCAN, 3 runs (89 atoms): 514 to 692 s each on 16 vCPUs (AMD EPYC, Intel Xeon).", "a core hole of a slab in VASP, in PBEsol and then r²SCAN and then HSE06, 3 runs (89 atoms): 1,159 to 1,368 s each on 16 vCPUs (AMD EPYC, Intel Xeon).", "a core hole of a slab in VASP, in r²SCAN (89 atoms): 984 s on 16 vCPUs (AMD EPYC).", "a core hole of a slab in VASP, in r²SCAN and then HSE06 (89 atoms): 1,415 s on 16 vCPUs (AMD EPYC)."]}